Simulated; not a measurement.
{"formula": "FrCo2F6", "space_group": "Imma", "property": "Bader charges", "method": {"name": "r²SCAN+U (U = 2.3 eV on Co), with Bader's analysis of the density", "program": "our DFT code", "known_error": "In our tests on over 100 crystals, our DFT code's and VASP's mean charges of an element differed by 0.01 e in the median, and by about 0.3 e at most, in perchlorates, where our DFT code's match a calculation with all the electrons."}, "notes": ["Sites are numbered by element in the order of the structure's list, and are given only where an element's atoms differ by 0.05 e or more.", "A Bader charge is not an oxidation state: in a salt it's usually smaller, and in an alloy it also counts how the atoms share the space.", "Our own script averages the atoms' charges, and gives any maximum of the density on a bond between two like atoms of a non-metal or metalloid to those atoms.", "The values leave out spin–orbit coupling.", "The remaining notes are on the crystal's structure and ground state.", "Nearly all the compounds of Fr from which the hull is built are copies of like elements' compounds, so a missing competing phase is likelier than usual.", "In our tests on five chlorides and bromides, the gap in r²SCAN with a U was up to 1.5 eV too narrow. We have tested no fluoride, whose gap may be several eV too narrow.", "r²SCAN+U can choose the wrong magnetic order, or give one to a crystal that really has none."], "caution": "The crystal's structure or ground state is in some doubt; see the notes after the results.", "structure": {"cell": {"a": 7.382, "b": 7.405, "c": 10.308}, "sites": [["Fr", "4e", 0, 0.25, 0.6253], ["Co", "4a", 0, 0, 0], ["Co", "4c", 0.25, 0.25, 0.25], ["F", "4e", 0, 0.25, 0.3148], ["F", "4e", 0, 0.25, 0.9291], ["F", "16j", 0.2002, 0.0642, 0.1282]], "relaxed_in": "r²SCAN+U (U = 2.3 eV on Co)", "starting_structure": "a guess, made by putting other elements into another crystal's structure, with its cell estimated from like compounds, by learned potentials and a fit to DFT's volumes"}, "values": {"mean_charges_e": {"Fr": 0.96, "Co": 1.79, "F": -0.76}, "charges_of_unlike_sites_e": {"Co1": 1.58, "Co2": 1.99}, "mean_basin_volumes_Å3": {"Fr": 40.4, "Co": 8.1, "F": 14.1}}, "ground_state": {"method": "r²SCAN+U", "program": "our DFT code", "energy_above_hull_meV_per_atom": 0, "magnetic_order": "ferrimagnetic", "kind_of_order_is_decided_in_this_method": false}, "notes_on_the_results": {"notes": ["The remaining notes are on the crystal's structure and ground state.", "The magnetic order is undecided, since the lowest states are too close to rank with confidence.", "The gap depends on the order: in r²SCAN+U and on the same k-points, another state, with opposed spins and no net moment, has a gap that is 0.36 eV wider.", "Against the structure on which the magnetic orders were first compared, the lowest one's relaxation shifts atoms by up to 0.08 Å."]}, "run_times": {"this_property": ["Our DFT code, r²SCAN+U single point with Bader charges (18 atoms, 5×5×5 k-mesh, spin-polarised): 2.0 min on 16 vCPUs (Intel Xeon)."]}}